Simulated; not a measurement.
{"formula": "Ba3P2Se8", "space_group": "P2_1/c", "property": "point defect", "of": {"defect": "N on Se's site", "site": ["Se", "4e", 0.1248, 0.5472, 0.1537]}, "method": {"name": "HSE06 supercell at one k-point, with the atoms held where r²SCAN+rVV10 left them after a search in PBEsol, and corrected for its size", "program": "VASP 6.6.1, with our DFT code for the band gap and the permittivities, and pydefect 0.10.1 for the correction", "known_error": "Only two deep acceptors' levels were checked, which were 0.06 and 0.13 eV deeper than measured; it binds localised holes less deeply than our study in r²SCAN, by up to 2 eV in the widest gaps."}, "notes": ["Only the nearest neighbours are listed, so longer bonds may be left out.", "The remaining notes are on the crystal's structure and ground state.", "The gap in r²SCAN+rVV10 is typically 20 to 30% too narrow, by our tests."], "caution": "Some of these results are doubtful; see the notes after them.", "structure": {"cell": {"a": 18.019, "b": 6.888, "c": 12.241, "beta": 89.69}, "sites": [["Ba", "4e", 0.0783, 0.0083, 0.1478], ["Ba", "4e", 0.2545, 0.0682, 0.4719], ["Ba", "4e", 0.4231, 0.516, 0.3271], ["P", "4e", 0.1389, 0.5459, 0.3326], ["P", "4e", 0.3619, 0.0206, 0.1673], ["Se", "4e", 0.0695, 0.716, 0.8975], ["Se", "4e", 0.0908, 0.2309, 0.8927], ["Se", "4e", 0.1248, 0.5472, 0.1537], ["Se", "4e", 0.2486, 0.5856, 0.409], ["Se", "4e", 0.2513, 0.1429, 0.2005], ["Se", "4e", 0.3781, 0.7345, 0.0913], ["Se", "4e", 0.4199, 0.0098, 0.326], ["Se", "4e", 0.421, 0.2345, 0.0646]], "relaxed_in": "r²SCAN+rVV10", "starting_structure": "a calculated one from the Materials Project"}, "values": {"host_band_gap_eV": 2.04, "stable_charges": [0, -1], "further_charges_may_be_stable": true, "transition_levels": [{"charges": "0/-1", "above_valence_band_eV": 0.53, "below_conduction_band_eV": 1.5}]}, "ground_state": {"method": "r²SCAN+rVV10", "program": "our DFT code", "energy_above_hull_meV_per_atom": 7, "magnetic_order": "none"}, "notes_on_the_results": {"notes": ["Charges from +1 to −1 were calculated, in a supercell of 104 atoms whose images lie 13.8 Å apart. There, at one mean-value k-point, away from Γ, VASP relaxed 14 defect structures with PBEsol, and then, with r²SCAN+rVV10, the best at each charge that the defect held. A relaxation stops, often at its first step in the second functional, once it is predicted to gain under 4 meV more in the first or 8 meV in the second, and that gain is counted. One that runs out of steps may have up to 50 meV left. The size correction (after Kumagai and Oba) uses a static permittivity of 11.2 to 13.6 by axis. Of three sites it is on the one that is lowest at a charge of −1, by 0.07 and 0.29 eV in PBEsol. Its other charges were started only there, and on another site its levels may differ. Of the eight sites that Se has, only three were calculated.", "VASP then ran HSE06 on two of the defect's structures and on the perfect cell, with the atoms held. Those are the states that were stable in r²SCAN or might become so, and the hybrid hasn't tested any other charge. The valence-band top is the perfect cell's highest level, moved by r²SCAN's step from its k-point to the true top, and the gap of 2.0 eV is HSE06's by our DFT code.", "As the Fermi level rises through the gap, the defect's charge goes from 0 to −1. (0/−1) lies 0.53 eV above the valence-band top and 1.50 eV below the conduction-band bottom. No positive state was found to be stable in the gap (but no starting structure put a second hole into the first one's distortion).", "Counting from the valence-band top, the study from r²SCAN+rVV10's energies, in the same gap, has (0/−1) at 0.68 eV. That study's energy at a charge of 0 isn't plain r²SCAN's, whose self-interaction tends to spread a carrier. The trapped hole's energy is taken from its orbital, as calculated in the same structure without that carrier.", "At a charge of −1, it has 1 P at 1.55 Å, where Se had 1 P at 2.21 Å, and lies 0.8 Å off the site. At a charge of 0, with one unpaired electron and 85% of the atoms' spin on one N and one Se, it has 1 P at 1.58 Å, where Se had 1 P at 2.21 Å, and lies 0.8 Å off the site.", "At a charge of 0, HSE06 leaves a force of 0.8 eV/Å, net of any in the perfect cell, on an atom, so that state might gain up to some tenths of an eV by relaxing. With self-interaction taken out, the study in r²SCAN traps a hole 0.68 eV from the valence-band top, at a charge of 0. Methods can differ by half an eV or more on such a carrier, even on one structure.", "The remaining notes are on the crystal's structure and ground state.", "Learned potentials relaxed some other structures of this formula and put them higher, and DFT didn't calculate them, so one may still be lower."]}, "run_times": {"this_property": ["Our DFT code, r²SCAN single point, 2 runs (52 atoms): 12 s (8 k-points) and 31 s (30 k-points) on 16 vCPUs (AMD EPYC).", "Our DFT code, r²SCAN single point with band energies, 3 runs (52 atoms): from 19 s (8 k-points, bands at 5 k-points) to 51 s (8 k-points, bands at 32 k-points) on 16 vCPUs (AMD EPYC), summing to 1.7 min.", "Our DFT code, HSE06 single point (52 atoms, 4 k-points): 7.3 min on 32 vCPUs (AMD EPYC).", "Our DFT code, r²SCAN DFPT Γ-point phonons, permittivity and Born charges with their ground state (52 atoms, 12 k-points, further k-points of its own for the field's response): 15 min on 16 vCPUs (AMD EPYC).", "pydefect, finite-size charge corrections, 21 runs: 2 to 4 s each on 4 vCPUs, summing to 50 s.", "Its runs, timed or not, include those on the perfect crystal, and the semilocal search for the defect's structures."]}}